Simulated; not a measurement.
{"formula": "Zn7Mo6O24", "space_group": "P-1", "property": "orbital make-up of the electronic states", "method": {"name": "r²SCAN+U (U = 2.7 eV on Mo), with Löwdin's projections of the states", "program": "our DFT code", "known_error": "In our tests on eleven compounds of Cr to Ni, VASP's U, which acts on other orbitals than our DFT code's, gave the d states 1 to 9 points more of the valence edge, in one made the lowest empty state another band's, and moved the d states' centre up by up to 0.4 eV and the anion's p down by up to 0.6 in the five where those were compared, while another choice of orbitals often changes a share by 10 to 60% of itself."}, "notes": ["Our DFT code projects the states on free atoms' orbitals, made orthogonal by Löwdin's method, and our own script averages over energy, so counts and shares are approximate.", "A shell's centre is the mean energy of the middle 80% of its filled states, over all its element's atoms, and its marks are the means around their 10% and 90% points. Its count includes its share of the bonds, so a formally empty shell has one too.", "What a shell has below the lowest energy that is counted, as in the 2s bands of N, O and F, is left out, so its count can be short.", "In our tests against measurement (in arXiv:1505.05245 and arXiv:2007.11150), r²SCAN put the d states of Zn and Cd 1.6 to 3.2 eV too high.", "Energies are from the valence-band top, and states are counted down to −12 eV, or −17 for Zn 3d. A shell may have gaps between its marks, so its centre is a mean and needn't be a level. Weight in a distant band can pull a mark far out, and the centre too.", "The U lowers the filled states of the shell that it acts on and raises the empty ones, so these figures depend on its size.", "The shares of the highest filled and the lowest empty state are means over any states that are degenerate with them. Those within 0.3 eV can differ, since a flatter band nearby can outweigh that state.", "The rest of the states lies in shells that aren't named, such as most elements' outer s, or in no orbital, as between the atoms. Most metals' empty p shells aren't projected on, so their neighbours' counts and shares take in part of that weight.", "The remaining notes are on the crystal's structure and ground state.", "The gap in r²SCAN+U may be too narrow, but a U on Mo or W can also open a gap in a crystal that is really a metal.", "r²SCAN+U can choose the wrong magnetic order, or give one to a crystal that really has none.", "A U can give moments to a compound with one d electron that really has none, as it does the metal SrVO₃, and VO₂, whose ions really pair."], "caution": "The crystal's structure or ground state is in some doubt; see the notes after the results.", "structure": {"cell": {"a": 6.99, "b": 8.171, "c": 9.907, "alpha": 103.95, "beta": 105.17, "gamma": 100.94}, "sites": [["Zn", "1a", 0, 0, 0], ["Zn", "2i", 0.0424, 0.6966, 0.5091], ["Zn", "2i", 0.2673, 0.7769, 0.2766], ["Zn", "2i", 0.3854, 0.4517, 0.1057], ["Mo", "2i", 0.0971, 0.5935, 0.8418], ["Mo", "2i", 0.227, 0.149, 0.7726], ["Mo", "2i", 0.4088, 0.226, 0.3849], ["O", "2i", 0.0182, 0.2213, 0.6783], ["O", "2i", 0.0599, 0.55, 0.6454], ["O", "2i", 0.1121, 0.8086, 0.9502], ["O", "2i", 0.1477, 0.536, 0.1484], ["O", "2i", 0.1767, 0.9269, 0.6841], ["O", "2i", 0.229, 0.1772, 0.9578], ["O", "2i", 0.2408, 0.2795, 0.4792], ["O", "2i", 0.2862, 0.0113, 0.2588], ["O", "2i", 0.3312, 0.5233, 0.9155], ["O", "2i", 0.3502, 0.7613, 0.4839], ["O", "2i", 0.4459, 0.3688, 0.2825], ["O", "2i", 0.4703, 0.253, 0.7673]], "relaxed_in": "r²SCAN+U (U = 2.7 eV on Mo)", "starting_structure": "a calculated one from the Materials Project"}, "values": {"filled_shells": {"Zn 3d": {"electrons_per_atom": 9.9, "centre_eV": -6.45, "lower_mark_eV": -7.6, "upper_mark_eV": -4.2}, "Mo 4d": {"electrons_per_atom": 3.4, "centre_eV": -6.15, "lower_mark_eV": -7.8, "upper_mark_eV": -3.5}, "O 2p": {"electrons_per_atom": 4.9, "centre_eV": -4.88, "lower_mark_eV": -7.6, "upper_mark_eV": -2.9}}, "shares_within_0.3_eV_of_the_valence_band_top_percent": {"Mo 4d": 46, "O 2p": 45, "Zn 3d": 2, "the rest": 8}, "shares_within_0.3_eV_of_the_conduction_band_bottom_percent": {"Mo 4d": 56, "O 2p": 32, "the rest": 12}, "shares_of_the_highest_filled_state_percent": {"O 2p": 47, "Mo 4d": 45, "Zn 3d": 1, "the rest": 6}, "shares_of_the_lowest_empty_state_percent": {"Mo 4d": 56, "O 2p": 30, "the rest": 14}}, "ground_state": {"method": "r²SCAN+U", "program": "our DFT code", "energy_above_hull_meV_per_atom": 65, "magnetic_order": "antiferromagnetic"}, "notes_on_the_results": {"notes": ["The remaining notes are on the crystal's structure and ground state.", "The electrons with a U may settle in several states, and this is the lowest that a search found in this cell."]}, "run_times": {"this_property": ["Our DFT code, r²SCAN+U single point with density of states (37 atoms, 48 k-points, 432-point k-mesh for the density of states, spin-polarised): 12 min on 16 vCPUs (AMD EPYC)."]}}